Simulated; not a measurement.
{"formula": "IrAu4Zn5", "space_group": "P4/mmm", "property": "Mössbauer parameters", "of": {"nucleus": "193Ir"}, "method": {"name": "r²SCAN", "program": "dft", "known_error": "These runs use's own PAW data, which differ from the ground state's."}, "notes": ["Spin–orbit coupling is left out, which can move the gradients at and beside Ir and Au. In our tests it moved some heavy elements' by next to nothing, and Bi's in Bi₂Se₃ by over half."], "values": {"sites": {"Ir": {"isomer_shift_mm_per_s": -1.18, "quadrupole_splitting_mm_per_s": 1.69, "Vzz_1e21_V_per_m2": 10.9, "asymmetry": 0, "Vzz_axis": "along c"}}}, "structure": {"cell": {"a": 3.052, "c": 16.297}, "sites": [["Ir", "1a", 0, 0, 0], ["Au", "2g", 0, 0, 0.1921], ["Au", "2g", 0, 0, 0.3982], ["Zn", "1d", 0.5, 0.5, 0.5], ["Zn", "2h", 0.5, 0.5, 0.0887], ["Zn", "2h", 0.5, 0.5, 0.2949]], "relaxed_in": "r²SCAN", "starting_structure": "a calculated one from the Alexandria database"}, "ground_state": {"method": "r²SCAN", "program": "dft", "energy_above_hull_meV_per_atom": 12, "magnetic_order": "none"}, "notes_on_the_results": {"notes": ["The parameters are for atoms at rest. Velocities are for the γ ray of 73 keV. The splitting has the sign of eQVzz, for the ground level's tabulated quadrupole moment Q of +751 mb (Stone, IAEA, INDC(NDS)-0833, 2021).", "By Löwdin's projections in the DFT code, Ir's d orbitals hold 8.54 electrons, and dxy + dx²−y² − (dxz + dyz)/2 − dz² is −0.10, with z along the axis of Vzz. These counts move charge from anions to cations, so they compare only between sites with like neighbours, and to about 0.03 electron. A positive imbalance makes Vzz more positive, but uneven p orbitals, which aren't counted, often outweigh it.", "The isomer shift is against Ir metal, from the density at the nucleus by a straight line that is fitted to the measured shifts of 7 sites. So few sites make the known error itself unsure, and five of them are complex ions, which we calculated in salts of our own choice."]}, "run_times": {"this_property": ["r²SCAN single point with electric field gradients (10 atoms, 2,646 k-points): 77 s on 4 vCPUs (Intel Xeon).", "r²SCAN single point with electric field gradients on a coarser k-mesh as a check (10 atoms, 1,350 k-points): 28 s on 4 vCPUs (Intel Xeon).", "r²SCAN single point (10 atoms, 576 k-points): 27 s on 4 vCPUs (AMD EPYC).", "Together these used 8.8 vCPU-minutes."]}}